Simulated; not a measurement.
{"formula": "C14H8N2S2", "space_group": "P2_1/c", "property": "band gap", "method": {"name": "HSE06, without phonons or spin–orbit coupling, but for the values that name the coupling", "program": "dft", "known_error": ""}, "values": {"band_gap_eV": 2.87, "gap_type": "direct", "valence_top_at": "Γ", "conduction_bottom_at": "Γ", "least_direct_gap_eV": 2.87, "band_gap_with_spin_orbit_eV": 2.87}, "structure": {"cell": {"a": 8.757, "b": 5.952, "c": 11.359, "beta": 110.7}, "sites": [["C", "4e", 0.0506, 0.0952, 0.0274], ["C", "4e", 0.1992, 0.1049, 0.6647], ["C", "4e", 0.2124, 0.1158, 0.544], ["C", "4e", 0.2789, 0.5612, 0.2508], ["C", "4e", 0.3063, 0.5438, 0.0097], ["C", "4e", 0.3717, 0.7172, 0.2148], ["C", "4e", 0.3848, 0.7089, 0.0953], ["H", "4e", 0.2678, 0.5671, 0.3427], ["H", "4e", 0.315, 0.5346, 0.9171], ["H", "4e", 0.4359, 0.6519, 0.7798], ["H", "4e", 0.4588, 0.6664, 0.5707], ["N", "4e", 0.128, 0.212, 0.969], ["S", "4e", 0.0748, 0.1801, 0.1801]], "relaxed_in": "r²SCAN+rVV10", "starting_structure": "a measured one from the Crystallography Open Database"}, "ground_state": {"method": "r²SCAN+rVV10", "program": "dft", "energy_above_hull_meV_per_atom": 213, "band_gap_eV": 2.27, "magnetic_order": "none"}, "notes_on_the_results": {"notes": ["Spin–orbit coupling doesn't change the gap in r²SCAN on this structure, and so is taken not to change HSE06's."]}, "run_times": {"this_property": ["HSE06 single point with band energies (52 atoms, 24 k-points, bands at 4 k-points): 34 s on 32 vCPUs (Intel Xeon).", "r²SCAN single point, 2 runs (52 atoms): 6 s (24 k-points) and 11 s (80 k-points) on 16 vCPUs (AMD EPYC).", "r²SCAN single point with band energies, 2 runs (52 atoms, 24 k-points): 6 s (bands at 5 k-points) and 15 s (bands at 60 k-points) on 16 vCPUs (AMD EPYC).", "r²SCAN+SOC single point with band energies (52 atoms, 24 k-points, with a search for the band edges over many further k-points): 21 s on 16 vCPUs (AMD EPYC).", "Together these used 34 vCPU-minutes.", "Of these, the runs added for a study of the band edges with spin–orbit coupling (methods run: r²SCAN, r²SCAN+SOC) used 16 vCPU-minutes.", "A calculation may also rest on runs that weren't added for it."]}}